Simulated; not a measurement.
{"material": "amorphous SiO₂/largely crystalline HfO₂ with an oxide layer of 75% La and 25% Rb", "family": "dipole layers between amorphous silica and largely crystalline hafnia", "design": {"dopant": "Rb", "codopant": "La", "share": 75}, "added_cations_1e14_per_cm2": {"La": 5.44, "Rb": 1.81}, "method": "Learned potentials made this structure. NEP89 quenched the two films, and PET-MAD relaxed them, and then, with every mass set to 25 u, melted the middle of the stack at 5000 K, held it at 3200 K for 4.5 ps, cooled it to 1400 K in 9 ps and then to 100 K, and relaxed it. r²SCAN at 500 eV (PAW, Γ point, dipole correction) then relaxed it for up to 12 steps, towards 0.12 eV/Å. Atoms tagged 0 stayed where the potentials put them, and those tagged 2 moved as one body. The undoped stacks' and crystalline oxides' values were calculated beforehand in the DFT code, with the same PAW files. A threshold shift is the vacuum step of a blank, which is the same stack with a layer of HfO₂, less this stack's.", "check_against_measurements": "This method missed its check: for six elements, differences between mean shifts were 0.32 V off, where 0.25 was allowed and predicting no change gives 0.44. That supports a large change's direction, and not its size. The other quantities are unchecked. No measured shift was compared for Rb.", "limits": "There is no silicon channel, gate metal or fixed charge, and the layer was put at the interface by hand. The potentials have no explicit long-range electrostatics. PET-MAD's energies favour large dipoles more than r²SCAN's do, so it probably exaggerates differences between layers. The slab's free faces can set its gap. The melt's height is fixed by an assumed volume for each oxide, which the added thickness mostly repeats.", "note": "This is one small glass. Its step scatters from glass to glass by 0.6 to 1.2 V, depending on the layer, so only the mean of many is a prediction. A state's shares are as the DFT code divides it among the atoms, and another division would give other shares.", "zero_of_the_shifts": "The blank only adds HfO₂ to HfO₂, which should shift nothing, yet its vacuum step lies 0.26 ± 0.05 V from that of the stack with no layer, for an unknown cause. So the zero of these shifts is unsure by about that much, and those from the blank were mostly more negative than the measured ones.", "threshold_shift_of_all_cells_V": {"mean": -1.153, "standard_error": 0.085, "cells": 126, "mean_from_the_stack_with_no_layer": -0.885}, "r2SCAN": {"vacuum_step_hafnia_less_silica_eV": -0.963, "slab_gap_eV": 4.215, "highest_filled_state_shares": {"O": 0.94, "Si": 0.0, "Hf": 0.05, "Rb": 0.0, "La": 0.01}, "lowest_empty_state_shares": {"O": 0.39, "Si": 0.0, "Hf": 0.6, "Rb": 0.0, "La": 0.01}, "threshold_shift_V": -0.498, "largest_force_left_eV_per_angstrom": 0.104, "dopants": {"La": {"effective_coordination_number": 5.65, "oxygen_bond_angstrom": 2.444, "share_of_its_oxygens_on_Si": 0.65, "share_of_its_oxygens_on_Hf": 0.45}, "Rb": {"effective_coordination_number": 7.93, "oxygen_bond_angstrom": 3.123, "share_of_its_oxygens_on_Si": 0.95, "share_of_its_oxygens_on_Hf": 0.05}}, "Si_O_Si_bridges": 39, "oxygens_on_one_Si": 18, "O_O_bonds": 0}, "structure_from_the_learned_potentials": {"cell_angstrom": [10.5, 10.5, 30.0], "elements": "O Si O O O O O O O O O O O Si Si Si O O Si Si O O O O Si Si O Si Si O Si O Si O O O O Si O Si Si O O O Si O O O O O Si O O O O O O O Si O Si O Si O O Si Si Si Si O O O Hf O O Hf Hf O O O O O O O O O O O O Hf O O O Hf O Hf O O O O O O Hf O Hf O O Hf Hf Hf O O Hf O O O Hf Hf O O O O Hf O Hf Hf O Hf O Hf O Hf O O Hf Hf O O O Hf O O O Hf O O O O Rb La O La La O La O O O La La Rb O", "tags": "011001110001000011001101111100011001001110000010100101100001111000110011111211222221112122211112112122211122112122221122112121221122211222111212111111111111111111", "positions_angstrom": [[9.02, 7.674, 6.318], [3.779, 6.763, 13.394], [1.46, 8.081, 12.552], [6.569, 7.898, 8.928], [5.704, 0.952, 7.97], [5.651, 9.135, 15.609], [4.22, 0.282, 14.152], [2.499, 1.759, 9.973], [7.184, 9.766, 6.38], [5.627, 4.313, 5.752], [6.888, 3.154, 7.636], [1.609, 3.702, 11.424], [9.786, 10.264, 6.278], [10.114, 6.482, 6.656], [3.222, 9.884, 6.598], [6.782, 3.162, 6.008], [0.38, 4.101, 18.567], [7.173, 5.911, 16.138], [4.653, 4.762, 7.018], [9.652, 3.538, 6.292], [5.859, 6.138, 10.713], [2.435, 6.251, 14.184], [3.261, 10.345, 8.15], [5.694, 2.648, 10.017], [5.201, 5.498, 12.008], [0.995, 6.815, 13.415], [1.719, 9.784, 10.273], [8.18, 4.738, 16.58], [9.175, 4.836, 8.914], [6.327, 1.685, 5.518], [5.993, 0.391, 6.446], [7.375, 9.923, 10.668], [5.131, 9.483, 14.102], [0.166, 2.249, 6.151], [3.303, 5.57, 6.593], [9.782, 3.44, 12.762], [5.41, 5.811, 7.983], [2.508, 6.942, 7.01], [6.374, 9.395, 13.068], [5.38, 2.527, 11.588], [7.879, 8.658, 9.708], [2.224, 7.022, 8.602], [3.272, 8.268, 6.518], [9.987, 6.098, 8.248], [8.67, 9.215, 6.808], [1.891, 0.118, 5.977], [8.932, 7.787, 10.515], [4.352, 3.371, 7.854], [3.629, 6.045, 11.904], [10.084, 5.055, 5.846], [0.534, 0.724, 6.68], [9.87, 4.423, 10.302], [1.067, 7.062, 6.298], [1.452, 1.361, 12.548], [5.724, 3.986, 12.21], [8.748, 9.251, 8.43], [8.274, 3.358, 5.436], [9.363, 3.619, 7.876], [5.638, 2.512, 8.443], [3.845, 2.359, 12.038], [7.229, 0.002, 12.214], [1.834, 1.737, 18.186], [0.132, 4.3, 11.755], [4.597, 10.316, 5.878], [0.81, 0.624, 8.31], [6.348, 6.304, 9.183], [2.305, 2.244, 11.524], [0.804, 2.89, 17.519], [2.168, 0.381, 9.2], [7.698, 5.417, 9.178], [5.291, 6.108, 13.558], [0.428, 5.825, 12.249], [4.203, 9.626, 16.934], [8.309, 7.917, 18.185], [6.95, 8.501, 20.875], [1.928, 0.737, 24.131], [1.934, 10.367, 20.543], [3.395, 7.711, 17.201], [3.677, 7.136, 24.562], [3.677, 9.943, 24.503], [7.176, 9.944, 24.511], [7.179, 1.886, 24.561], [3.678, 4.693, 24.508], [0.484, 1.15, 20.791], [7.173, 5.106, 20.577], [7.908, 3.27, 15.866], [8.918, 4.74, 22.555], [4.747, 1.137, 17.533], [8.927, 7.461, 22.747], [8.927, 0.739, 24.133], [5.426, 9.988, 22.55], [8.074, 4.347, 18.182], [1.504, 6.638, 19.129], [5.435, 10.032, 20.435], [0.182, 8.32, 17.094], [1.928, 5.988, 24.135], [8.671, 2.395, 19.948], [5.583, 3.252, 19.13], [8.917, 9.988, 22.549], [7.042, 0.527, 19.964], [7.176, 4.695, 24.516], [5.427, 4.739, 22.554], [5.429, 0.738, 24.135], [3.555, 3.453, 20.872], [5.149, 4.829, 20.349], [4.961, 9.104, 18.74], [3.678, 1.884, 24.561], [0.178, 3.324, 23.035], [0.652, 10.397, 17.167], [1.946, 4.772, 20.199], [1.925, 4.735, 22.553], [3.49, 6.045, 20.649], [3.68, 8.573, 23.032], [1.928, 2.209, 22.744], [5.428, 7.46, 22.75], [1.925, 9.984, 22.548], [3.496, 7.556, 19.222], [9.125, 4.372, 20.004], [0.176, 9.943, 24.501], [0.179, 7.136, 24.561], [3.609, 8.803, 20.914], [0.29, 3.887, 21.008], [0.178, 8.572, 23.031], [3.772, 0.83, 20.265], [7.178, 3.329, 23.038], [9.174, 0.482, 20.537], [7.179, 7.137, 24.564], [3.678, 3.324, 23.035], [9.356, 6.437, 19.929], [10.348, 8.055, 19.09], [0.18, 1.884, 24.56], [8.926, 5.99, 24.138], [5.43, 2.211, 22.749], [5.412, 6.488, 19.152], [7.326, 7.011, 19.624], [5.429, 5.989, 24.139], [8.928, 2.212, 22.747], [0.177, 4.694, 24.506], [0.001, 10.479, 15.25], [3.771, 2.342, 18.881], [1.858, 9.345, 18.838], [1.928, 7.458, 22.746], [2.444, 10.216, 16.216], [7.177, 8.578, 23.035], [1.405, 3.584, 16.179], [3.977, 8.343, 13.649], [10.096, 1.847, 17.088], [0.192, 8.949, 20.909], [4.357, 2.987, 15.047], [8.551, 7.673, 15.877], [0.072, 7.123, 14.642], [1.907, 10.034, 13.851], [1.375, 5.95, 16.671], [8.571, 0.45, 12.939], [0.809, 7.684, 10.207], [6.292, 1.36, 12.159], [9.689, 10.165, 18.786], [3.048, 4.237, 18.544], [9.54, 2.02, 14.528], [7.297, 2.056, 18.071], [9.545, 1.37, 10.348], [9.622, 5.486, 16.395]]}, "structure_after_r2SCAN": {"cell_angstrom": [10.5, 10.5, 30.0], "elements": "O Si O O O O O O O O O O O Si Si Si O O Si Si O O O O Si Si O Si Si O Si O Si O O O O Si O Si Si O O O Si O O O O O Si O O O O O O O Si O Si O Si O O Si Si Si Si O O O Hf O O Hf Hf O O O O O O O O O O O O Hf O O O Hf O Hf O O O O O O Hf O Hf O O Hf Hf Hf O O Hf O O O Hf Hf O O O O Hf O Hf Hf O Hf O Hf O Hf O O Hf Hf O O O Hf O O O Hf O O O O Rb La O La La O La O O O La La Rb O", "tags": "011001110001000011001101111100011001001110000010100101100001111000110011111211222221112122211112112122211122112122221122112121221122211222111212111111111111111111", "positions_angstrom": [[9.02, 7.674, 6.318], [3.688, 6.676, 13.301], [1.175, 8.1, 12.649], [6.569, 7.898, 8.928], [5.704, 0.952, 7.97], [5.502, 8.693, 15.463], [4.225, 0.139, 14.216], [2.579, 1.743, 9.946], [7.184, 9.766, 6.38], [5.627, 4.313, 5.752], [6.888, 3.154, 7.636], [1.581, 3.686, 11.302], [9.786, 10.264, 6.278], [10.114, 6.482, 6.656], [3.222, 9.884, 6.598], [6.782, 3.162, 6.008], [0.039, 3.591, 18.431], [6.76, 5.39, 16.067], [4.653, 4.762, 7.018], [9.652, 3.538, 6.292], [5.851, 6.128, 10.711], [2.332, 6.212, 14.09], [3.261, 10.345, 8.15], [5.71, 2.657, 10.015], [5.202, 5.448, 11.989], [0.852, 6.717, 13.379], [1.714, 9.782, 10.274], [7.804, 4.244, 16.493], [9.175, 4.836, 8.914], [6.327, 1.685, 5.518], [5.993, 0.391, 6.446], [7.307, 9.922, 10.616], [5.065, 9.308, 14.013], [0.166, 2.249, 6.151], [3.303, 5.57, 6.593], [9.818, 3.464, 12.788], [5.41, 5.811, 7.983], [2.508, 6.942, 7.01], [6.35, 9.322, 13.028], [5.369, 2.522, 11.579], [7.861, 8.659, 9.699], [2.224, 7.022, 8.602], [3.272, 8.268, 6.518], [9.987, 6.098, 8.248], [8.67, 9.215, 6.808], [1.891, 0.118, 5.977], [8.903, 7.794, 10.521], [4.352, 3.371, 7.854], [3.6, 5.882, 11.851], [10.084, 5.055, 5.846], [0.534, 0.724, 6.68], [9.8, 4.354, 10.296], [1.067, 7.062, 6.298], [1.438, 1.371, 12.458], [5.792, 3.96, 12.214], [8.748, 9.251, 8.43], [8.274, 3.358, 5.436], [9.363, 3.619, 7.876], [5.638, 2.512, 8.443], [3.83, 2.441, 12.037], [7.16, -0.037, 12.169], [1.489, 1.206, 17.988], [0.124, 4.268, 11.706], [4.597, 10.316, 5.878], [0.81, 0.624, 8.31], [6.348, 6.304, 9.183], [2.312, 2.263, 11.473], [0.416, 2.362, 17.41], [2.168, 0.381, 9.2], [7.698, 5.417, 9.178], [5.234, 6.102, 13.524], [0.461, 5.816, 12.076], [3.985, 9.074, 16.78], [7.942, 7.428, 18.003], [6.594, 7.924, 20.706], [1.576, 0.131, 23.959], [1.592, 9.792, 20.387], [3.121, 7.164, 17.024], [3.325, 6.53, 24.391], [3.325, 9.337, 24.331], [6.824, 9.339, 24.339], [6.827, 1.28, 24.39], [3.326, 4.088, 24.336], [0.151, 0.589, 20.644], [6.814, 4.606, 20.437], [7.553, 2.802, 15.735], [8.566, 4.134, 22.383], [4.496, 0.557, 17.44], [8.574, 6.856, 22.575], [8.575, 0.134, 23.961], [5.074, 9.382, 22.378], [7.727, 3.831, 18.076], [1.158, 6.097, 18.899], [5.094, 9.482, 20.278], [-0.18, 7.866, 16.895], [1.576, 5.382, 23.964], [8.33, 1.864, 19.833], [5.245, 2.72, 18.956], [8.564, 9.383, 22.377], [6.711, -0.028, 19.842], [6.823, 4.09, 24.345], [5.074, 4.134, 22.382], [5.077, 0.133, 23.963], [3.2, 2.885, 20.676], [4.808, 4.28, 20.178], [4.663, 8.526, 18.595], [3.325, 1.278, 24.389], [-0.174, 2.719, 22.863], [0.375, 9.902, 16.992], [1.599, 4.2, 20.005], [1.573, 4.13, 22.381], [3.126, 5.479, 20.458], [3.327, 7.968, 22.86], [1.576, 1.603, 22.572], [5.076, 6.855, 22.578], [1.573, 9.379, 22.376], [3.156, 7.0, 19.041], [8.768, 3.852, 19.909], [-0.177, 9.338, 24.329], [-0.174, 6.53, 24.389], [3.265, 8.231, 20.746], [-0.054, 3.332, 20.851], [-0.174, 7.967, 22.859], [3.423, 0.26, 20.09], [6.826, 2.724, 22.866], [8.844, -0.074, 20.398], [6.827, 6.532, 24.392], [3.326, 2.719, 22.863], [9.001, 5.912, 19.723], [9.998, 7.538, 18.901], [-0.173, 1.279, 24.388], [8.574, 5.384, 23.966], [5.078, 1.606, 22.577], [5.058, 5.918, 18.97], [6.965, 6.47, 19.423], [5.077, 5.383, 23.967], [8.576, 1.607, 22.575], [-0.176, 4.088, 24.334], [-0.07, 10.28, 15.08], [3.455, 1.777, 18.71], [1.515, 8.784, 18.681], [1.576, 6.853, 22.574], [2.227, 9.674, 16.124], [6.825, 7.972, 22.863], [0.898, 3.023, 15.994], [3.874, 8.281, 13.389], [9.668, 1.351, 17.059], [-0.16, 8.377, 20.735], [4.719, 2.931, 15.028], [8.191, 7.134, 15.71], [-0.185, 6.606, 14.546], [1.89, 10.043, 13.755], [1.041, 5.443, 16.494], [8.516, 0.432, 12.835], [0.776, 7.684, 10.208], [6.178, 1.287, 12.152], [9.361, 9.643, 18.638], [2.684, 3.657, 18.331], [9.475, 1.909, 14.487], [7.021, 1.49, 17.944], [9.536, 1.346, 10.344], [9.236, 4.983, 16.244]]}, "run_times": ["melt and quench of 2 cells with the learned potential PET-MAD, 64 runs (162 atoms): 1,971 to 5,144 s each on 4 vCPUs (AMD EPYC, Intel Xeon).", "r²SCAN relaxation, 126 runs (162 atoms): 99 to 1,410 s each on 16 vCPUs (AMD EPYC, Intel Xeon).", "HSE06 single point, 4 runs (162 atoms): 381 to 1,614 s each on 16 vCPUs (AMD EPYC, Intel Xeon)."]}